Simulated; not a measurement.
{"formula": "Ba2LaSnS5", "space_group": "Cmc2_1", "property": "plasma frequency and Fermi velocity", "method": {"name": "r²SCAN+rVV10", "program": "The DFT code and BoltzTraP2 26.3.1", "known_error": "In our tests on 28 metals, its plasma frequencies missed the measured ones by 13% in the median and were mostly too high, most of all in the magnets Fe and FeSn, at 1.7 and 2.6 times the measured."}, "notes": ["BoltzTraP2 interpolated the bands from 204 irreducible k-points. The sums over the Fermi surface are at 300 K, without spin–orbit coupling. The plasma frequency is Drude's, unscreened. All electrons are taken to have one mean free path λ, which isn't calculated. Correlations that make electrons heavier are left out."], "caution": "Some of these results are doubtful; see the notes after them.", "values": {"plasma_frequency_eV": 2.06, "rms_fermi_velocity_1e5_m_per_s": 9.23, "resistivity_times_mean_free_path_1e-16_ohm_m2": 108, "lowest_plasma_frequency_eV": 0.04, "highest_plasma_frequency_eV": 3.55, "resistivity_times_mean_free_path_along_best_axis_1e-16_ohm_m2": 36.4, "resistivity_times_mean_free_path_along_worst_axis_1e-16_ohm_m2": null}, "structure": {"cell": {"a": 4.508, "b": 17.993, "c": 12.454}, "sites": [["Ba", "4a", 0, 0.1125, 0], ["Ba", "4a", 0, 0.128, 0.3709], ["La", "4a", 0, 0.2121, 0.668], ["Sn", "4a", 0, 0.4561, 0.2331], ["S", "4a", 0, 0.0448, 0.6473], ["S", "4a", 0, 0.2898, 0.0215], ["S", "4a", 0, 0.3198, 0.3167], ["S", "4a", 0, 0.365, 0.6831], ["S", "4a", 0, 0.4952, 0.9155]], "relaxed_in": "r²SCAN+rVV10", "starting_structure": "a calculated one from the Alexandria database"}, "ground_state": {"method": "r²SCAN+rVV10", "program": "dft", "energy_above_hull_meV_per_atom": 56, "magnetic_order": "none"}, "notes_on_the_results": {"notes": ["The plasma frequency is 3.55 eV along a, 0.37 along c and 0.04 along b, with a root mean square of 2.06. On their own k-mesh, these sums have 0.053 states per eV and atom at the Fermi level.", "The resistivity times λ is 36.4 × 10⁻¹⁶ Ω m² along a, 3000 along c and over 100000 along b, with a harmonic mean of 108. A product of over 999 isn't given as a value, since it is only rough, and the k-mesh's noise can make it far too low.", "A plasma frequency under 0.2 eV may be mostly the k-mesh's noise.", "Its free electrons move almost only along one direction. Such a metal often opens a gap by a Peierls distortion, which needs a larger cell or less symmetry than the relaxation allows."]}, "run_times": {"this_property": ["r²SCAN+rVV10 single point with band energies, 5 runs (18 atoms, 120 k-points): from 29 s (bands at 88 k-points) to 95 s (bands at 320 k-points) on 16 vCPUs (AMD EPYC), summing to 5.4 min.", "BoltzTraP2, band interpolation and Boltzmann transport, 3 runs (18 atoms, 3 bands): from 2 s (34 irreducible k-points) to 2 s (204 irreducible k-points) on 4 vCPUs (AMD EPYC), summing to 6 s.", "Together these used 86 vCPU-minutes."]}}